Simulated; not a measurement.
{"formula": "BiSeI", "space_group": "Pnma", "property": "relaxed structure and ground state", "method": {"name": "RPBE", "program": "dft", "in_general": "The crystal is relaxed with density functional theory in a plane-wave PAW code, using RPBE, a GGA functional, with spin. DFT starts from a learned potential's guess (PET-MAD or PET-OMat) where that lies near the starting structure, and from the starting structure too where the guess goes far. A few collinear magnetic orders are tried wherever a moment survives, and the relaxation keeps the starting symmetry unless such an order lowers it. All this is at 0 K, for perfectly ordered crystals, without zero-point energy, spin–orbit coupling, a Hubbard U or long-range dispersion forces.", "caveats": ["Spin–orbit coupling, which is left out, may narrow this gap. In our tests on 266 insulators with bismuth, pooled over methods from PBE and r²SCAN to hybrids and G₀W₀, it took 0.45 eV off the gap in the median, and up to 1.7."]}, "caution": "Some of these results are doubtful; see the notes after them.", "values": {"volume_Å3_per_atom": 53.58, "density_g_per_cm3": 4.29, "formation_energy_eV_per_atom": -0.422, "band_gap_eV": 1.9, "least_direct_gap_eV": 1.99, "magnetic_order": "none"}, "structure": {"cell": {"a": 11.53, "b": 4.399, "c": 12.675}, "sites": [["Bi", "4c", 0.0579, 0.25, 0.1218], ["Se", "4c", 0.3538, 0.25, 0.4849], ["I", "4c", 0.0302, 0.25, 0.7128]], "relaxed_in": "RPBE", "starting_structure": "a measured one from the Crystallography Open Database", "before_relaxation": {"space_group": "Pnma", "cell": {"a": 8.697, "b": 4.221, "c": 10.574}, "sites": [["Bi", "4c", 0.1285, 0.25, 0.1275], ["Se", "4c", 0.3306, 0.25, 0.4485], ["I", "4c", 0.0149, 0.25, 0.6718]]}}, "measured": ["Measured at an unlisted temperature: a = 8.697 Å, b = 4.221 Å and c = 10.574 Å (Braun and DiSalvo, Acta Crystallographica C, 2000; COD 2010577). The relaxed volume is 65.6% larger. In the measured cell, the relaxed fractional coordinates put every atom within 0.62 Å of its measured place."], "notes_on_the_results": {"notes": ["Relaxed BiSeI: space group Pnma, 12 atoms in the primitive cell, 53.58 Å³ per atom, 4.29 g/cm³", "Neighbours: Bi has 3 Se (1 at 2.71 and 2 at 2.98 Å) and 2 I at 3.20 Å [BiSe₃I₂ square pyramid]. Se has 3 Bi (1 at 2.71 and 2 at 2.98 Å). I has 2 Bi at 3.20 Å (87° apart).", "The strongest bonds, judged by their lengths, form chains, and the shortest contact between those is Se–I at 4.72 Å.", "DFT ends in this structure from a learned potential's guess, which lay near the starting structure.", "Formation energy: −0.422 eV per atom, from rhombohedral Bi (space group R-3m), trigonal Se (space group P3_121) and solid I₂ (space group Cmce).", "Magnetism: no moments survive from a start with parallel spins.", "Band gap (RPBE): 1.90 eV, indirect, from a point near k = (0, 0.17, 0) to the zone-boundary point k = (0.5, 0, 0.5). The least direct gap is 1.99 eV, at the zone-boundary point k = (0.5, 0, 0.5). Spin–orbit coupling, which is left out, may narrow this gap. In our tests on 266 insulators with bismuth, pooled over methods from PBE and r²SCAN to hybrids and G₀W₀, it took 0.45 eV off the gap in the median, and up to 1.7. Here k is in the reciprocal axes of the conventional cell."], "on_the_method": {"caveats": ["Its layers, chains or molecules are all but unbound in this functional, so its volume probably depends on where the relaxation stopped."]}}, "run_times": {"this_calculation": ["RPBE single point (12 atoms, 30 k-points, spin-polarised): 25 s on 4 vCPUs (AMD EPYC).", "RPBE relaxation, 2 runs (12 atoms): 11 s (20 k-points, 2 steps) and 80 s (30 k-points, 18 steps) on 4 vCPUs (AMD EPYC).", "RPBE relaxation (12 atoms, 72 k-points, 2 steps): 20 s on 16 vCPUs (AMD EPYC).", "RPBE single point with band energies (12 atoms, 20 k-points, bands at 56 k-points): 12 s on 16 vCPUs (Intel Xeon).", "RPBE single point with band energies, 3 runs (12 atoms, 20 k-points): from 9 s (bands at 8 k-points) to 16 s (bands at 25 k-points) on 4 vCPUs (AMD EPYC), summing to 36 s.", "Together these used 19 vCPU-minutes."]}}